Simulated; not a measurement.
{"formula": "CaNi2(PO4)2", "space_group": "R-3", "property": "effective masses", "method": {"name": "r²SCAN+U without spin–orbit coupling or phonons, as the bare bands' conductivity masses, averaged over each edge's carriers at 300 K", "program": "The DFT code and BoltzTraP2 26.3.1"}, "notes": ["A carrier's mass is the harmonic mean over directions.", "The distance to the next band is the least at one k-point, among the states within 0.1 eV of the edge.", "The moments are held in their order, which a real crystal may have lost at 300 K. Another order, even of nearly the same energy, can halve or double a heavy mass.", "Values are capped at 50 mₑ. A heavier mass is only rough, and the interpolation's noise can make it far too light.", "These masses can depend strongly on the U, and with the same U two codes differed by a quarter in one of our tests. Real carriers in such a crystal may hop as small polarons, which are left out.", "Coordinates of k are in the reciprocal axes of the conventional cell.", "The remaining notes are on the crystal's structure and ground state.", "In our tests on oxides of divalent Mn or Ni, the gap in r²SCAN with a U was mostly too narrow, by up to 1.8 eV.", "r²SCAN+U can choose the wrong magnetic order, or give one to a crystal that really has none."], "caution": "Some of these results are doubtful; see the notes after them.", "values": {"electron_mass_mₑ": "over 50", "electron_masses_by_direction_mₑ": {"in the ab plane": "over 50", "along c": "over 50"}, "electron_density_of_states_mass_mₑ": 39, "effective_density_of_conduction_states_at_300_K_per_cm3": 6e+21, "conduction_bottom_at": "near k = (0.61, −0.33, 0.2)", "distance_to_the_next_conduction_band_of_its_spin_eV": 0.0, "hole_mass_mₑ": 8.2, "hole_masses_by_direction_mₑ": {"in the ab plane": 7.5, "along c": 9.8}, "hole_density_of_states_mass_mₑ": 23, "effective_density_of_valence_states_at_300_K_per_cm3": 2.7e+21, "valence_top_at": "near k = (0.61, −0.33, 0.2)", "distance_to_the_next_valence_band_of_its_spin_eV": 0.0}, "structure": {"cell": {"a": 4.758, "c": 21.163}, "sites": [["Ca", "3a", 0, 0, 0], ["Ni", "6c", 0, 0, 0.1711], ["P", "6c", 0, 0, 0.4179], ["O", "6c", 0, 0, 0.3469], ["O", "18f", 0.0155, 0.3664, 0.2245]], "relaxed_in": "r²SCAN+U (U = 2.4 eV on Ni)", "starting_structure": "a calculated one from the Open Quantum Materials Database"}, "ground_state": {"method": "r²SCAN+U", "program": "dft", "energy_above_hull_meV_per_atom": 42, "magnetic_order": "antiferromagnetic"}, "notes_on_the_results": {"notes": ["Electrons, whose edge lies at a point near k = (0.61, −0.33, 0.2): 56 mₑ in the ab plane and 380 along c, with a harmonic mean of 79. Their density-of-states mass, with all bands and valleys, is 38.7 mₑ. At the edge's own wavevector, the next band of its spin lies 0.14 eV higher. Among the states within 0.1 eV of the edge, that vertical distance falls to zero.", "The remaining notes are on the crystal's structure and ground state.", "Another structure of this formula, one from the Materials Project in space group C2/c, lies 29 meV per atom below the crystal.", "In rougher runs, whose k-points may differ, another magnetic order lies only 0.4 meV per Ni above the one that is given, and has a gap in r²SCAN+U that is about 0.3 eV narrower."], "on_the_method": {"known_error": "We have no test on magnets or on bands as narrow as its electrons' and holes', whose masses depend strongly on the functional and the U, and whose real carriers often hop as small polarons."}}, "run_times": {"this_property": ["r²SCAN+U single point with band energies, 6 runs (13 atoms, 320 k-points, spin-polarised): from 13 s (bands at 68 k-points) to 40 s (bands at 320 k-points) on 16 vCPUs (AMD EPYC), summing to 2.8 min.", "BoltzTraP2, band interpolation and Boltzmann transport (13 atoms, 12 bands, 582 irreducible k-points): 10 s on 4 vCPUs (AMD EPYC).", "Together these used 45 vCPU-minutes."]}}